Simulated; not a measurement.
{"formula": "Na3FeF6", "space_group": "P2_1/c", "property": "altermagnetism and spin splitting", "method": {"name": "r²SCAN+U (U = 2.5 eV on Fe)", "program": "dft", "known_error": "Its classing of a given order agreed with a second analysis for all 137 antiferromagnets in our tests, and r²SCAN overstated the largest splitting by 40% in the one metal that we set against photoemission (Yang et al., arXiv:2405.12575)."}, "notes": ["These values belong to the calculated collinear order, which may well not be the real one, and another order would have others.", "A mean splitting is over a k-mesh with points where symmetry allows no splitting, which in our tests made it typically 5% too low, and can hide most of a small one.", "The remaining notes are on the crystal's structure and ground state.", "In our tests on five chlorides and bromides, the gap in r²SCAN with a U was up to 1.5 eV too narrow. We have tested no fluoride, whose gap may be several eV too narrow.", "r²SCAN+U can choose the wrong magnetic order, or give one to a crystal that really has none."], "caution": "Some of these results are doubtful; see the notes after them.", "values": {"is_altermagnet": true, "largest_spin_moment_within_a_sphere_μB": 4.09, "wave_type": "d", "mean_splitting_in_the_top_1_eV_of_filled_states_eV": 0.006, "mean_splitting_in_the_bottom_1_eV_of_empty_states_eV": 0.0, "largest_splitting_in_those_filled_states_eV": 0.025, "is_clearly_below_other_sorts_of_order": false, "best_other_order_less_best_altermagnet_meV_per_magnetic_atom": 0.0}, "structure": {"cell": {"a": 5.453, "b": 5.727, "c": 9.543, "beta": 124.14}, "sites": [["Na", "2a", 0, 0, 0], ["Na", "4e", 0.2237, 0.0622, 0.7437], ["Fe", "2d", 0.5, 0, 0.5], ["F", "4e", 0.1565, 0.1786, 0.4459], ["F", "4e", 0.2562, 0.7193, 0.4252], ["F", "4e", 0.3945, 0.0589, 0.2717]], "relaxed_in": "r²SCAN+U (U = 2.5 eV on Fe)", "starting_structure": "a measured one from the Crystallography Open Database"}, "ground_state": {"method": "r²SCAN+U", "program": "dft", "energy_above_hull_meV_per_atom": 0, "magnetic_order": "antiferromagnetic", "kind_of_order_is_decided_in_this_method": false}, "notes_on_the_results": {"notes": ["In the calculated order, spins are parallel out to 5.45 Å, and opposed in all of the Fe–Fe pairs at 5.56 Å and in all at 5.61 Å. The real crystal's pattern can be another.", "It is an altermagnet, of d-wave type. No translation or inversion takes one spin's atoms to the other's, but a twofold screw rotation does. So the two spins' bands are split, with a sign that changes across two surfaces through Γ. Of the orders that were searched, the best that isn't an altermagnet lies within 0.5 meV per Fe of it, which is too close to rank. That compares the best order of each sort on the structure and k-points of the search's rougher runs, and so leaves out what each gains by relaxing. An order that alternates from cell to cell is no altermagnet. For each of the 7 distinct ways to double the cell, the one that is most like this order was also run, with no atom moved from this order's own relaxed structure. The lowest of those, which alternates across the (1 1 −1) planes, lies within 0.5 meV per Fe of it, which is too close to rank. The energy that is given for the best other order counts the lowest of the doubled cells too.", "The splittings leave out spin–orbit coupling, and are between each band and the same band of the other spin at its k-point. The largest splitting found in the top 1 eV of the filled states is 0.025 eV, between −0.07 and −0.04 eV from the valence top, at a point near k = (0.25, 0.25, −0.42). Bands are paired in order of energy, which understates a splitting where they cross. Here k is in the reciprocal axes of the conventional cell.", "The remaining notes are on the crystal's structure and ground state.", "The crystal's relaxation began in space group P2_1 with 20 atoms in the primitive cell, and ended within 0.03 Å of the higher symmetry of space group P2_1/c.", "The magnetic order is undecided, since the lowest states are too close to rank with confidence."]}, "run_times": {"this_property": ["r²SCAN+U single point, 8 runs (spin-polarised): from 22 s (20 atoms, 96 k-points) to 44 s (40 atoms, 48 k-points) on 16 vCPUs (AMD EPYC), summing to 4.3 min."]}}